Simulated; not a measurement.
{"material": "Ba5Al5Sn", "space_group": "P-6m2 (187)", "method": "Plane-wave PAW DFT in our DFT code, on a perfect, fully ordered crystal, which may really be disordered, or stable only at another pressure or temperature. The main method, r²SCAN, relaxed it at 0 K within its space group, and searched its primitive cell for a lower electronic or magnetic state. Its Fermi surface is in r²SCAN, PBEsol, LAK (the meta-GGA of Lebeda, Aschebrock and Kümmel), HSE06 and r²SCAN with spin–orbit coupling, all from that structure and any moments, with no further search. Spin–orbit coupling is left out unless it's named. The interpolated bands were cut into sheets at a row of energies, for a thermal mean at 295 K, and Chambers's formula was summed over the electrons' semiclassical orbits on them, without magnetic breakdown. Except in any section on phonons, the scattering isn't calculated. Every state is assumed to have either the same mean free path λ or the same relaxation time, whose size then cancels from the weak-field Hall coefficient. In r²SCAN with spin–orbit coupling the sheets are the program's coarser ones, since the run with the usual ones failed. The Hall tensors for assumed scattering in r²SCAN with spin–orbit coupling, at 295 K, and any bands' parts of them, come instead from further runs, in which our own code summed the weak-field limit of Chambers's formula over the sheets' triangles, with no orbits. Those sheets were cut at the usual accuracy, though in r²SCAN with spin–orbit coupling without the program's optional refinement.", "definitions": "The Hall tensor R is that of E = (R B) × J, and is negative for electrons. Its mean is a third of its trace. The Hall density is 1/|eR|, from that mean, and counts the carriers only for a single round pocket. ρλ is the resistivity times an equal path, and its mean is that of the mean conductivity. The Hall mobility is the size of the mean R over the mean resistivity, so in an anisotropic metal it mixes directions. It's left out where the anisotropy is extreme, or puts it above the mobility for every choice of axes. The ballistic conductance is per area of the named plane. x lies along a, y in the plane of a and b, and z at right angles to both.", "tests": "Our tests, as shares of a Hall tensor's largest component (or of 0.5e-10 m³/C, if that is more), for assumed scattering: in the main method, finer meshes and sheets moved about 4,000 metals' tensors at 0 K by a median 0.3%, about one in 100 by over 10%, and the worst by 56%. Our own sum over the triangles stands in for the orbits where the usual sheets failed, where ρλ differs over tenfold between directions, or where the tensors at 0 and 295 K lie very far apart. In PBEsol, VASP with BoltzTraP2 repeated 131 cells of up to 8 atoms within a median 2.5% for equal paths and 5% for equal times, though a tenth were over about 20% off, and the worst 73%. The finer settings moved the mean transverse magnetoresistance at 100 T nm by a median 0.3% of itself and up to 20%, where it's over 0.001%. HSE06's k-mesh is twice as coarse as the others', and neither it nor the phonons' meshes were tested.", "lab_check": "Our Hall coefficients missed their lab check, which was fixed beforehand for equal paths. In 15 nonmagnetic compounds at room temperature, two of them silicides and none an aluminide, the main method's differed from the measured ones by a median 59%, with one sign wrong, and 5 of 14 elements' signs were wrong too. For equal times the compounds' differed by 57%, with no sign wrong. With the phonons' own scattering they differed by 39%, with no sign wrong, in the 14 that gave a value. Most of the measurements are of films or were read off figures, and three doubtful ones were left out. Other studies of three of our worst misses, which we looked for only afterwards, differ from those used by up to tenfold and lie nearer to ours, so these figures may overstate our errors up to twofold.", "with_the_phonons'_scattering": "Its phonons weren't calculated, so its stability is unchecked too.", "Hall_coefficient_at_295_K_for_assumed_scattering_1e-10_m3_C": {"r²SCAN": {"equal_mean_free_paths": {"field along a": 12.3, "field along c": -3.55, "mean": 7.0}, "equal_relaxation_times": {"field along a": 8.78, "field along c": -13.9, "mean": 1.21}}, "PBEsol": {"equal_mean_free_paths": {"field along a": 14.1, "field along c": 3.86, "mean": 10.7}, "equal_relaxation_times": {"field along a": 11.4, "field along c": -12.2, "mean": 3.52}}, "LAK": {"equal_mean_free_paths": {"field along a": 13.8, "field along c": -5.2, "mean": 7.44}, "equal_relaxation_times": {"field along a": 9.66, "field along c": -14.0, "mean": 1.79}}, "HSE06": {"equal_mean_free_paths": {"field along a": 11.7, "field along c": -5.47, "mean": 5.96}, "equal_relaxation_times": {"field along a": 9.32, "field along c": -14.4, "mean": 1.42}}, "r²SCAN with spin–orbit coupling": {"equal_mean_free_paths": {"field along a": 11.6, "field along c": -4.86, "mean": 6.14}, "equal_relaxation_times": {"field along a": 8.59, "field along c": -15.0, "mean": 0.73}}}, "its_mean_for_equal_paths": {"sign": "All 5 methods with a value have it positive, though they share that assumption.", "range_across_methods_1e-10_m3_C": 4.74, "as_percent_of_their_mean_size": 64.0}, "from_that_mean": {"r²SCAN": {"sign": "as of holes", "Hall_density_1e22_per_cm3": 0.891, "Hall_density_per_atom": 0.291, "Hall_mobility_for_each_nm_of_path_cm2_V_s": 1.49}, "PBEsol": {"sign": "as of holes", "Hall_density_1e22_per_cm3": 0.584, "Hall_density_per_atom": 0.191, "Hall_mobility_for_each_nm_of_path_cm2_V_s": 2.54}, "LAK": {"sign": "as of holes", "Hall_density_1e22_per_cm3": 0.839, "Hall_density_per_atom": 0.274, "Hall_mobility_for_each_nm_of_path_cm2_V_s": 1.5}, "HSE06": {"sign": "as of holes", "Hall_density_1e22_per_cm3": 1.05, "Hall_density_per_atom": 0.341, "Hall_mobility_for_each_nm_of_path_cm2_V_s": 1.19}, "r²SCAN with spin–orbit coupling": {"sign": "as of holes", "Hall_density_1e22_per_cm3": 1.02, "Hall_density_per_atom": 0.332, "Hall_mobility_for_each_nm_of_path_cm2_V_s": 1.29}}, "by_band_in_r²SCAN_for_equal_paths": {"about": "The bands near the Fermi level, upwards in energy, but for those with next to no part. Two that a screw axis sticks together on a face of the zone count as one.", "bands": [{"percent_of_the_conductivity": 0.0, "part_of_the_mean_Hall_coefficient_1e-10_m3_C": 0.005}, {"percent_of_the_conductivity": 8.0, "part_of_the_mean_Hall_coefficient_1e-10_m3_C": 5.8}, {"percent_of_the_conductivity": 91.9, "part_of_the_mean_Hall_coefficient_1e-10_m3_C": 1.2}]}, "magnetoresistance": {"about": "The rise of the resistivity in a field, in % and to no finer than 0.001, for equal paths. It depends only on the field times the path. A mean is over fields and currents along x, y and z. These values have no lab check.", "transverse_mean": {"r²SCAN": {"100 T nm": 1.2, "1000 T nm": 32.0}, "PBEsol": {"100 T nm": 1.8, "1000 T nm": 38.0}, "LAK": {"100 T nm": 0.96, "1000 T nm": 27.0}, "HSE06": {"100 T nm": 0.99, "1000 T nm": 28.0}, "r²SCAN with spin–orbit coupling": {"100 T nm": 1.1, "1000 T nm": 32.0}}, "longitudinal_mean": {"r²SCAN": {"100 T nm": 0.3, "1000 T nm": 4.1}, "PBEsol": {"100 T nm": 0.58, "1000 T nm": 10.0}, "LAK": {"100 T nm": 0.19, "1000 T nm": 2.9}, "HSE06": {"100 T nm": 0.17, "1000 T nm": 2.7}, "r²SCAN with spin–orbit coupling": {"100 T nm": 0.25, "1000 T nm": 4.2}}, "in_r²SCAN_at_100_T_nm": {"field along x": {"current along x": 0.33, "current along y": 1.0, "current along z": 1.3}, "field along y": {"current along x": 0.99, "current along y": 0.41, "current along z": 1.4}, "field along z": {"current along x": 1.4, "current along y": 1.4, "current along z": 0.15}}}, "Fermi_surface": {"r²SCAN": {"rho_lambda_1e-16_ohm_m2": {"along a": 44.6, "along c": 52.9, "mean": 47.1}, "mean_speed_1e5_m_s": 5.13, "ballistic_conductance_1e15_S_m2": {"(0001)": 0.125, "(10-10)": 0.152, "(11-20)": 0.159, "(10-11)": 0.161}}, "PBEsol": {"rho_lambda_1e-16_ohm_m2": {"along a": 45.4, "along c": 36.6, "mean": 42.1}, "mean_speed_1e5_m_s": 4.49, "ballistic_conductance_1e15_S_m2": {"(0001)": 0.174, "(10-10)": 0.157, "(11-20)": 0.164, "(10-11)": 0.175}}, "LAK": {"rho_lambda_1e-16_ohm_m2": {"along a": 46.5, "along c": 57.9, "mean": 49.7}, "mean_speed_1e5_m_s": 5.29, "ballistic_conductance_1e15_S_m2": {"(0001)": 0.113, "(10-10)": 0.144, "(11-20)": 0.152, "(10-11)": 0.153}}, "HSE06": {"rho_lambda_1e-16_ohm_m2": {"along a": 46.6, "along c": 58.5, "mean": 50.0}, "mean_speed_1e5_m_s": 5.86, "ballistic_conductance_1e15_S_m2": {"(0001)": 0.111, "(10-10)": 0.144, "(11-20)": 0.151, "(10-11)": 0.152}}, "r²SCAN with spin–orbit coupling": {"rho_lambda_1e-16_ohm_m2": {"along a": 45.1, "along c": 52.9, "mean": 47.4}, "mean_speed_1e5_m_s": 5.02, "ballistic_conductance_1e15_S_m2": {"(0001)": 0.124, "(10-10)": 0.151, "(11-20)": 0.158, "(10-11)": 0.16}}}, "at_0_K": {"Hall_coefficient_1e-10_m3_C": {"r²SCAN": {"equal_mean_free_paths": {"field along a": 12.3, "field along c": -2.33, "mean": 7.46}, "equal_relaxation_times": {"field along a": 8.47, "field along c": -13.8, "mean": 1.06}}, "PBEsol": {"equal_mean_free_paths": {"field along a": 10.3, "field along c": 6.3, "mean": 9.0}, "equal_relaxation_times": {"field along a": 10.4, "field along c": -11.5, "mean": 3.09}}, "LAK": {"equal_mean_free_paths": {"field along a": 14.1, "field along c": -3.32, "mean": 8.29}, "equal_relaxation_times": {"field along a": 9.71, "field along c": -14.2, "mean": 1.74}}, "HSE06": {"equal_mean_free_paths": {"field along a": 11.8, "field along c": -3.86, "mean": 6.56}, "equal_relaxation_times": {"field along a": 9.14, "field along c": -14.9, "mean": 1.11}}, "r²SCAN with spin–orbit coupling": {"equal_mean_free_paths": {"field along a": 12.2, "field along c": -2.26, "mean": 7.41}, "equal_relaxation_times": {"field along a": 8.48, "field along c": -14.1, "mean": 0.957}}}, "largest_change_of_a_component_with_finer_meshes_and_sheets_in_r²SCAN": {"equal_mean_free_paths": {"1e-10_m3_C": 0.1, "percent_of_the_largest_component": 0.8}, "equal_relaxation_times": {"1e-10_m3_C": 0.054, "percent_of_the_largest_component": 0.4}}}, "copper_calculated_likewise": {"Hall_coefficient_at_295_K_1e-10_m3_C": {"with_the_phonons'_scattering": {"r²SCAN": -0.399, "PBEsol": -0.389, "RPBE": -0.477}, "equal_mean_free_paths": {"r²SCAN": -0.357, "PBEsol": -0.358, "LAK": -0.35, "HSE06": -0.375}, "equal_relaxation_times": {"r²SCAN": -0.452, "PBEsol": -0.453, "LAK": -0.444, "HSE06": -0.472}}, "transverse_magnetoresistance_at_100_T_nm_percent": {"r²SCAN": 0.027, "PBEsol": 0.027, "LAK": 0.027, "HSE06": 0.028}}, "structure_in_r²SCAN": {"conventional_cell": {"lengths_A": [6.0834, 6.0834, 11.1989], "angles_deg": [90.0, 90.0, 120.0]}, "primitive_vectors_A": [[6.0834, 0.0, 0.0], [-3.0417, 5.2684, 0.0], [0.0, 0.0, 11.1989]], "fractional_sites": [["Ba", 0.0, 0.0, 0.0], ["Ba", 0.3333, 0.6667, 0.3275], ["Ba", 0.3333, 0.6667, 0.6725], ["Ba", 0.6667, 0.3333, 0.2016], ["Ba", 0.6667, 0.3333, 0.7984], ["Al", 0.0, 0.0, 0.3272], ["Al", 0.0, 0.0, 0.6728], ["Al", 0.8202, 0.1798, 0.5], ["Al", 0.8202, 0.6403, 0.5], ["Al", 0.3597, 0.1798, 0.5], ["Sn", 0.3333, 0.6667, 0.0]]}, "run_times": ["r²SCAN relaxation of the crystal, with a search for lower electronic states, in our DFT code (11 atoms): 112 s on 32 vCPUs (Intel Xeon).", "r²SCAN Fermi sheets at 295 K, with their orbits in a magnetic field, in our DFT code (11 atoms): 417 s on 16 vCPUs (Intel Xeon).", "r²SCAN Fermi sheets at 0 K, with their orbits in a magnetic field, in our DFT code, 2 runs (11 atoms): 41 to 42 s each on 16 vCPUs (AMD EPYC, Intel Xeon).", "PBEsol Fermi sheets at 295 K, with their orbits in a magnetic field, in our DFT code (11 atoms): 190 s on 16 vCPUs (AMD EPYC).", "PBEsol Fermi sheets at 0 K, with their orbits in a magnetic field, in our DFT code (11 atoms): 15 s on 16 vCPUs (AMD EPYC).", "LAK Fermi sheets at 295 K, with their orbits in a magnetic field, in our DFT code (11 atoms): 215 s on 16 vCPUs (Intel Xeon).", "LAK Fermi sheets at 0 K, with their orbits in a magnetic field, in our DFT code (11 atoms): 40 s on 16 vCPUs (AMD EPYC 9755).", "HSE06 Fermi sheets at 295 K, with their orbits in a magnetic field, in our DFT code (11 atoms): 147 s on 16 vCPUs (AMD EPYC).", "HSE06 Fermi sheets at 0 K, with their orbits in a magnetic field, in our DFT code (11 atoms): 50 s on 16 vCPUs (AMD EPYC).", "r²SCAN with spin–orbit coupling Fermi sheets at 295 K, with their orbits in a magnetic field, in our DFT code, in which at least one calculation stopped for want of memory: 182 s on 16 vCPUs (Intel Xeon).", "r²SCAN with spin–orbit coupling Fermi sheets at 295 K, with their orbits in a magnetic field, in our DFT code (11 atoms): 65 s on 16 vCPUs (AMD EPYC).", "r²SCAN with spin–orbit coupling Fermi sheets at 0 K, with their orbits in a magnetic field, in our DFT code (11 atoms): 176 s on 16 vCPUs (Intel Xeon).", "r²SCAN with spin–orbit coupling Fermi sheets at 295 K, for the sum over their triangles, in our DFT code (11 atoms): 162 s on 16 vCPUs (Intel Xeon)."]}